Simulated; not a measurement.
{"film": "amorphous SiO₂ of ordinary density, built by bond switching", "guest": "Sc", "charge": "+1", "method": "Plane-wave PAW DFT in our DFT code, at Γ, in fixed periodic cells with one added atom of the guest. Many starts were proposed by a learned potential, and r²SCAN found every structure here, with a cutoff of 330 eV, coarse grids and a held total spin. Energies are single points at those structures, with a free spin and the program's search for lower electronic states, in r²SCAN, r²SCAN+rVV10 and PBEsol at 570 eV, and in HSE06 and DD-PBE0 at 510 eV. (The cutoffs are smooth, and the program's warnings quote their upper ends, 10% higher.) Another method may prefer another site, spin or path than r²SCAN's. DD-PBE0 is PBE0 with 1/ε∞ of exact exchange, here 0.47. A full shell with a wide gap was tested for a magnetic state only in r²SCAN. There is no spin–orbit coupling, and no thermal or zero-point term. A cell's highest filled and lowest empty Kohn–Sham levels are given where they lie at the guest, shifted for its images, which can put them outside the gap.", "cells": "The film is modelled by 5 periodic cells, with no surface, which were chosen from 12 for a low energy and a wide gap. Each was built from chosen groups, with no dangling bond, by Wooten, Winer and Weaire's bond switching on our own rough springs, at a chosen 2.2 g/cm³, so its chemistry is assumed, and a deposited film has more defects. The learned potential PET-MAD-S 1.6 then relaxed each, with or without a brief anneal, and kept whichever of 50 or more local disturbances lowered it, and r²SCAN+rVV10 relaxed it to zero stress. This record uses 2 of them.", "check_against_measurements": "This film and charge haven't been checked. In the method's main check, which it missed, singly charged ions' barriers in SiO₂ and As₂Se₃ were about a quarter too low. Six looser comparisons were from 56% too low to 31% too high, and four disputed or doubtful measurements were missed by factors of 2 to 9.", "known_errors": "Cells' barriers scatter by a median 21% of their mean. A missed chain leaves a barrier too high, and a missed site too low. Searched twice as hard from another seed, 11 barriers under 2.8 eV moved by a mean of 7% (37% at worst). Higher ones are usually too high: 11 moved by a mean of 12% (39% at worst), mostly downwards. The RPA, at r²SCAN's structures, differed from 113 full shells' barriers by a mean of 4%, and VASP's r²SCAN from 14 barriers by 1%. In cells four times as large, 9 barriers at charge +1 moved by a mean of 1.4%, and 3 other saddles weren't found again. Real films have rarer and deeper traps, and other defects, than a few small cells do.", "film_alone": {"atoms_in_a_cell": {"Si": 36, "O": 72}, "density_g_per_cm3": 2.27, "r²SCAN_permittivity_at_Γ_as_a_median_of_three_cells": {"static": 3.81, "optical": 2.13}, "gap_at_Γ_eV": {"r²SCAN": 6.45, "r²SCAN+rVV10": 6.32, "PBEsol": 5.72, "HSE06": 7.55, "DD-PBE0": 10.63}}, "definitions": "A cell's barrier is the highest top on the lowest chain of hops found that takes the guest from its lowest site to a site at least 10 Å away, and counts from the lowest site. The search, in r²SCAN, pulled the guest from the low sites in many directions, ran elastic bands between some of them, converged the saddles that mattered, and relaxed to both sides of each. The other methods were run only at the first site and r²SCAN's one or two highest tops, so they can miss their own highest. It's that atom's own barrier, with no field and no other defect. The charge is the whole cell's, and the barrier has no correction for its images. The film's strain energy is that of its atoms as they stand, with the guest taken away, over the untouched film. Its lasting change compares the last site with the first, each emptied and relaxed. Two of the film's atoms count as bonded up to 0.33 Å over their covalent radii's sum, unless both are Si, Ge, B or P and they share two or more N, O or C neighbours. A bond is listed as broken or made only if their distance also changes by over 0.5 Å, and a metal's contacts with metals, Si or Ge aren't listed.", "this_charge's_mean_energy_over_the_stablest_at_mid-gap_eV": {"r²SCAN": 0.0, "HSE06": 0.0}, "mean_barrier_eV": {"r²SCAN": 3.26, "r²SCAN+rVV10": 3.25, "PBEsol": 3.02, "HSE06": 3.27, "DD-PBE0": 3.44}, "methods_spread_percent_of_r²SCAN's": 13, "methods_agree_on_the_cells'_order": true, "rates": {"about": "log₁₀ of the rate a second of such a move, from each method's mean barrier, with an assumed prefactor of 10¹³ a second, no field, and the film and the charge unchanged. An error of 0.2 eV is 1.5 powers of ten at 400 °C.", "100 °C": {"r²SCAN": -31.0, "r²SCAN+rVV10": -30.9, "PBEsol": -27.8, "HSE06": -31.2, "DD-PBE0": -33.5, "r²SCAN's_slowest_and_fastest_cells": [-38.0, -24.1]}, "400 °C": {"r²SCAN": -11.4, "r²SCAN+rVV10": -11.3, "PBEsol": -9.6, "HSE06": -11.5, "DD-PBE0": -12.8, "r²SCAN's_slowest_and_fastest_cells": [-15.3, -7.6]}}, "by_cell": {"cell 1": {"search": "7 paths that a learned potential proposed, 761 pulls (95 of them drawing together atoms of the film that had lost a bond) and 22 bands met 293 sites and 64 converged saddles, in 26,136 force calls, of which the last 3,584 gained little or nothing.", "barrier_eV": {"r²SCAN": 2.75, "r²SCAN+rVV10": 2.73, "PBEsol": 2.44, "HSE06": 2.76, "DD-PBE0": 2.9}, "r²SCAN": {"lowest_site": {"film's_bonds_changed": {"broken": {"Si–O": 1}}, "neighbours_Å": "O 1.86, O 2.10, O 2.11, O 2.37, O 2.47, O 2.48", "guest's_Bader_charge_e": 2.12, "cell's_moment_μB": 0, "highest_filled_level": {"over_the_film's_valence_edge_eV": 1.67, "share_on_the_guest": 0.02}, "lowest_empty_level": {"over_the_film's_valence_edge_eV": 3.88, "share_on_the_guest": 0.78}, "film's_strain_energy_eV": 8.73, "atoms_within_3.6_Å_of_the_guest_xyz": "O 0.94 0.79 1.40; O 1.84 -0.09 -1.02; O 0.49 -2.02 -0.40; O 0.22 1.70 -1.63; O -2.42 0.03 -0.48; O -1.69 0.02 1.81; Si 1.80 1.24 -1.94; Si -2.89 -0.70 0.96; Si 2.21 -1.86 -1.23; Si 1.01 0.76 3.01; Si -0.42 -3.33 -0.76; O -0.52 -2.47 2.48; O -1.68 -2.73 -1.57"}, "highest_top": {"distance_from_the_lowest_site_Å": 8.0, "film's_bonds_changed_since_then": {"broken": {"Si–O": 2}, "made": {"Si–O": 2}}, "neighbours_Å": "O 1.85, O 1.89, O 2.28, O 2.52", "guest's_Bader_charge_e": 2.12, "cell's_moment_μB": 0, "lowest_empty_level": {"over_the_film's_valence_edge_eV": 3.69, "share_on_the_guest": 0.8}, "film's_strain_energy_eV": 12.25, "atoms_within_3.6_Å_of_the_guest_xyz": "O -0.76 0.38 1.64; O -0.44 1.57 -0.96; O -1.03 -2.01 -0.30; O 1.47 -1.96 -0.59; Si 0.19 -2.95 -0.98; Si -1.04 3.03 -0.60; Si -2.08 -2.56 0.92; O 1.87 2.37 1.70; Si -1.37 0.74 3.10; O -1.05 -2.56 2.15"}, "hops": [{"top_eV": 2.06, "neighbours_at_the_top_Å": "O 1.90, O 1.99, O 2.30, O 2.31, O 2.33, O 2.48, O 2.71", "next_site_eV": 1.37, "neighbours_there_Å": "O 1.89, O 2.03, O 2.08, O 2.25, O 2.47, O 2.47, O 2.83", "guest_moves_Å": 2.5, "film's_largest_move_Å": 2.8, "lesser_sites_passed": 2}, {"top_eV": 2.6, "neighbours_at_the_top_Å": "O 1.86, O 2.19, O 2.23, O 2.29, O 2.32, O 2.34, Si 2.52", "next_site_eV": 1.27, "neighbours_there_Å": "O 1.87, O 2.17, O 2.23, O 2.35, O 2.38, Si 2.54", "guest_moves_Å": 1.3, "film's_largest_move_Å": 1.7, "lesser_sites_passed": 2}, {"top_eV": 2.45, "neighbours_at_the_top_Å": "O 1.81, O 2.23, O 2.28, O 2.31, O 2.54, O 2.88", "next_site_eV": 1.27, "neighbours_there_Å": "O 1.84, O 1.87, O 2.54, O 2.57", "guest_moves_Å": 3.5, "film's_largest_move_Å": 1.2, "lesser_sites_passed": 2}, {"top_eV": 2.62, "neighbours_at_the_top_Å": "O 1.75, O 2.30, O 2.51, O 2.56, O 2.58, O 2.61", "next_site_eV": 0.6, "neighbours_there_Å": "O 1.86, O 1.86, O 2.25, O 2.39, O 2.45", "guest_moves_Å": 2.8, "film's_largest_move_Å": 1.9, "lesser_sites_passed": 3}, {"top_eV": 2.75, "neighbours_at_the_top_Å": "O 1.85, O 1.89, O 2.28, O 2.52", "next_site_eV": 0.06, "neighbours_there_Å": "O 1.87, O 1.87, O 2.29, O 2.36, O 2.37", "guest_moves_Å": 0.1, "film's_largest_move_Å": 2.7, "lesser_sites_passed": 1}, {"top_eV": 2.14, "top_is": "a site with next to no barrier beside it", "neighbours_at_the_top_Å": "O 1.75, O 2.16, O 2.27, O 2.36, O 2.66", "next_site_eV": 2.14, "neighbours_there_Å": "O 1.75, O 2.16, O 2.27, O 2.36, O 2.66", "guest_moves_Å": 1.6, "film's_largest_move_Å": 1.4}], "film's_bonds_changed_at_the_end": {"broken": {"Si–O": 3}, "made": {"Si–O": 3, "Si–Si": 1}}, "lasting_change_in_the_film_eV": 6.95}}, "cell 2": {"search": "14 paths that a learned potential proposed, 534 pulls (84 of them drawing together atoms of the film that had lost a bond) and 24 bands met 237 sites and 60 converged saddles, in 22,404 force calls, of which the last 7,463 gained little or nothing.", "barrier_eV": {"r²SCAN": 3.78, "r²SCAN+rVV10": 3.77, "PBEsol": 3.61, "HSE06": 3.79, "DD-PBE0": 3.98}, "r²SCAN": {"lowest_site": {"film's_bonds_changed": {"broken": {"Si–O": 2}, "made": {"Si–Si": 1}}, "neighbours_Å": "O 1.86, O 1.88, O 2.26, O 2.36, O 2.41", "cell's_moment_μB": 0, "lowest_empty_level": {"over_the_film's_valence_edge_eV": 4.57, "share_on_the_guest": 0.74}, "film's_strain_energy_eV": 8.98, "atoms_within_3.6_Å_of_the_guest_xyz": "O 0.89 -1.37 0.89; O -0.46 -0.87 -1.60; O 2.16 0.64 -0.17; O -0.95 1.96 0.90; O 0.37 2.06 -1.19; Si 2.01 2.12 -0.90; Si -0.88 2.90 -0.49; O -2.30 -1.86 0.85; Si 2.00 -2.43 0.38; Si -1.51 -1.63 -2.57; O -1.39 0.62 3.04; Si 3.49 -0.04 0.59; Si -1.81 2.01 2.33; O 1.71 -2.96 -1.12"}, "highest_top": {"distance_from_the_lowest_site_Å": 7.1, "film's_bonds_changed_since_then": {"broken": {"Si–Si": 1, "Si–O": 1}, "made": {"Si–O": 2}}, "neighbours_Å": "O 1.92, O 2.29, Si 2.57, O 2.92, O 2.93", "guest's_Bader_charge_e": 1.78, "cell's_moment_μB": 0, "highest_filled_level": {"over_the_film's_valence_edge_eV": 1.43, "share_on_the_guest": 0.36}, "lowest_empty_level": {"over_the_film's_valence_edge_eV": 3.46, "share_on_the_guest": 0.83}, "film's_strain_energy_eV": 6.12, "atoms_within_3.6_Å_of_the_guest_xyz": "O -1.31 0.00 1.41; O 1.02 0.09 2.04; Si -1.91 -1.71 -0.16; Si -0.50 -0.20 2.78; O 0.32 -0.62 -2.84; O 2.02 -1.67 -1.32; O -2.97 -0.56 -0.64; O -1.20 3.24 -0.10"}, "hops": [{"top_eV": 3.58, "neighbours_at_the_top_Å": "O 1.77, O 2.22, O 2.30, O 2.48, O 2.61, O 2.71", "next_site_eV": 3.18, "neighbours_there_Å": "O 1.79, O 2.21, O 2.29, O 2.32, O 2.50, O 2.68, O 2.72, O 2.87", "guest_moves_Å": 2.4, "film's_largest_move_Å": 2.0}, {"top_eV": 3.59, "neighbours_at_the_top_Å": "O 1.80, O 2.11, O 2.18, O 2.25, O 2.30, O 2.95", "next_site_eV": 1.04, "neighbours_there_Å": "O 1.90, O 1.93, O 2.16, O 2.30, O 2.31, O 2.46", "guest_moves_Å": 2.9, "film's_largest_move_Å": 1.9, "lesser_sites_passed": 1}, {"top_eV": 2.97, "neighbours_at_the_top_Å": "O 2.00, O 2.08, O 2.27, Si 2.53, O 2.67, O 2.69", "next_site_eV": 1.98, "neighbours_there_Å": "O 1.92, O 2.27, O 2.34, O 2.48, Si 2.78", "guest_moves_Å": 4.5, "film's_largest_move_Å": 2.3, "lesser_sites_passed": 4}, {"top_eV": 3.3, "neighbours_at_the_top_Å": "O 2.08, O 2.09, O 2.23, O 2.27", "next_site_eV": 2.75, "neighbours_there_Å": "O 1.87, O 2.05, O 2.29, O 2.35", "guest_moves_Å": 0.8, "film's_largest_move_Å": 1.4}, {"top_eV": 3.78, "neighbours_at_the_top_Å": "O 1.92, O 2.29, Si 2.57, O 2.92, O 2.93", "next_site_eV": 2.91, "neighbours_there_Å": "O 2.17, O 2.17, O 2.21, O 2.61", "guest_moves_Å": 3.0, "film's_largest_move_Å": 1.5, "lesser_sites_passed": 1}, {"top_eV": 3.0, "neighbours_at_the_top_Å": "O 2.21, O 2.36, O 2.50, O 2.52, O 2.52", "next_site_eV": 2.29, "neighbours_there_Å": "O 1.93, O 2.23, O 2.34, O 2.35, O 2.41, Si 2.65", "guest_moves_Å": 3.7, "film's_largest_move_Å": 1.0, "lesser_sites_passed": 2}], "film's_bonds_changed_at_the_end": {"broken": {"Si–Si": 1, "Si–O": 1}, "made": {"Si–O": 2}}, "lasting_change_in_the_film_eV": 0.0}}}, "doubts": ["Some of these results are doubtful; see the notes after them."], "notes_on_the_results": {"doubts": ["In cell 1 the guest leaves the film damaged, so a lower way probably exists, which may be a collective one."]}, "run_times": ["further relaxations at one charge, in r²SCAN at the searches' cutoff, in our DFT code, 2 runs (109 atoms): 78 s each on one H100.", "a stretch of the search for hops, in r²SCAN at the searches' cutoff, in our DFT code, 4 runs (109 atoms): 458 to 2,219 s each on one H100.", "searches for saddles and their ends with a learned potential, and not DFT, 4 runs (109 atoms): 470 to 696 s each on one shared H100.", "saddles from proposed paths, in r²SCAN at the searches' cutoff, in our DFT code, 2 runs (109 atoms): 151 to 304 s each on one H100.", "single points in r²SCAN, with the search for lower states, in our DFT code, 7 runs (108 to 109 atoms): 127 to 1,952 s each on 8 vCPUs (AMD EPYC 9755).", "single points in r²SCAN, then r²SCAN+rVV10, then PBEsol, with the search for lower states, in our DFT code, 6 runs (109 atoms): 144 to 275 s each on 8 vCPUs (AMD EPYC 9755).", "single points in HSE06, then DD-PBE0, with the search for lower states, in our DFT code, 6 runs (109 atoms): 27 to 80 s each on one H100.", "relaxations of the film with the guest taken out, in r²SCAN at the searches' cutoff, in our DFT code, 2 runs (108 atoms): 273 to 306 s each on 4 vCPUs (AMD EPYC 9755).", "bands that could complete a lower chain, in r²SCAN at the searches' cutoff, in our DFT code (109 atoms): 53 s on one H100."]}